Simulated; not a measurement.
{"formula": "RaLaEuZnO5", "space_group": "Fmmm", "property": "effective masses", "method": {"name": "r²SCAN without spin–orbit coupling or phonons, as the bare bands' conductivity masses, averaged over each edge's carriers at 300 K", "program": "The DFT code and BoltzTraP2 26.3.1", "known_error": "We have no test on magnets or on bands as narrow as its electrons', whose masses depend strongly on the functional, and whose real carriers often hop as small polarons."}, "notes": ["A carrier's mass is the harmonic mean over directions.", "The distance to the next band is the least at one k-point, among the states within 0.1 eV of the edge.", "A density-of-states mass is that of one band with both spins which would hold as many carriers.", "Spin–orbit coupling on its heavy atoms can change the masses markedly.", "The moments are held in their order, which a real crystal may have lost at 300 K. Another order, even of nearly the same energy, can halve or double a heavy mass.", "Coordinates of k are in the reciprocal axes of the conventional cell.", "The remaining notes are on the crystal's structure and ground state.", "Nearly all the compounds of Ra from which the hull is built are copies of like elements' compounds, so a missing competing phase is likelier than usual.", "r²SCAN puts Eu's filled 4f levels too high, which narrows the gap of a compound of divalent Eu or closes it, and its volume can be 5% too small. It also binds trivalent Eu too weakly, by about 0.6 eV for each Eu atom beyond its usual error, in our test against measurement.", "Beside the open 4f shell of trivalent Ce, Eu or Yb, the gap in r²SCAN usually opens at the 4f levels, and was 4 to 8 times too narrow in our tests on five oxides.", "r²SCAN can choose the wrong magnetic order, or give one to a crystal that really has none."], "caution": "Some of these results are doubtful; see the notes after them.", "structure": {"cell": {"a": 9.596, "b": 9.753, "c": 11.641}, "sites": [["Ra", "8f", 0.25, 0.25, 0.25], ["La", "8h", 0, 0.1757, 0], ["Eu", "8g", 0.3247, 0, 0], ["Zn", "8i", 0, 0, 0.2493], ["O", "8e", 0.25, 0.25, 0], ["O", "16m", 0, 0.1395, 0.3693], ["O", "16n", 0.1466, 0, 0.1304]], "relaxed_in": "r²SCAN", "starting_structure": "a guess, made by putting other elements into another crystal's structure, with its cell estimated from like compounds, by learned potentials and a fit to DFT's volumes"}, "values": {"electron_mass_mₑ": 16, "electron_masses_by_direction_mₑ": {"along b": 7.8, "along a": 29, "along c": 37}, "electron_density_of_states_mass_mₑ": 7.4, "effective_density_of_conduction_states_at_300_K_per_cm3": 5e+20, "conduction_bottom_at": "zone-boundary point k = (0, 0, 1)", "distance_to_the_next_conduction_band_of_its_spin_eV": 0.01, "distance_to_the_conduction_bottom_of_the_other_spin_eV": 3.58, "hole_mass_mₑ": 1.4, "hole_masses_by_direction_mₑ": {"along a": 0.79, "along c": 2.3, "along b": 2.6}, "hole_density_of_states_mass_mₑ": 1.0, "effective_density_of_valence_states_at_300_K_per_cm3": 2.5e+19, "valence_top_at": "Γ", "distance_to_the_next_valence_band_of_its_spin_eV": 0.01, "distance_to_the_valence_top_of_the_other_spin_eV": 0.18}, "ground_state": {"method": "r²SCAN", "program": "dft", "energy_above_hull_meV_per_atom": 23, "magnetic_order": "ferromagnetic", "kind_of_order_is_decided_in_this_method": false}, "notes_on_the_results": {"notes": ["The gap of these bands, 0.11 eV, is well under HSE06's, 2.31, so their edges may be other states than the real ones, or have other shapes.", "The remaining notes are on the crystal's structure and ground state.", "Its Eu has a moment of about 6 μB, which marks it as trivalent, or nearly so. The real trivalent ion has no moment in its ground state, since its orbital moment, which is left out here, cancels its spin. r²SCAN also puts its one empty majority-spin 4f level at or just above the Fermi level, which closes any real gap or makes it far too narrow.", "A distortion to a lower symmetry shifts atoms by up to 0.04 Å, which is averaged out in the structure that is given."]}, "run_times": {"this_property": ["r²SCAN single point with band energies, 5 runs (18 atoms, 175 k-points, spin-polarised): from 3.4 min (bands at 112 k-points) to 13 min (bands at 320 k-points) on 16 vCPUs (Intel Xeon), summing to 30 min.", "BoltzTraP2, band interpolation and Boltzmann transport (18 atoms, 9 bands, 642 irreducible k-points): 7 s on 4 vCPUs (AMD EPYC).", "Together these used 8.0 vCPU-hours."]}}